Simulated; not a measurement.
{"formula": "MnAl2I6Br2", "space_group": "C2/m", "property": "effective masses", "method": {"name": "r²SCAN+U+rVV10 without spin–orbit coupling or phonons, as the bare bands' conductivity masses, averaged over each edge's carriers at 300 K", "program": "The DFT code and BoltzTraP2 26.3.1", "known_error": "We have no test on magnets, whose masses depend strongly on the functional and the U."}, "notes": ["A carrier's mass is the harmonic mean over directions.", "The distance to the next band is the least at one k-point, among the states within 0.1 eV of the edge.", "Spin–orbit coupling on its heavy atoms can change the masses markedly.", "The moments are held in their order, which a real crystal may have lost at 300 K. Another order, even of nearly the same energy, can halve or double a heavy mass.", "Values are capped at 50 mₑ. A heavier mass is only rough, and the interpolation's noise can make it far too light.", "These masses can depend strongly on the U, and with the same U two codes differed by a quarter in one of our tests. Real carriers in such a crystal may hop as small polarons, which are left out.", "The remaining notes are on the crystal's structure and ground state.", "In our tests on five chlorides and bromides, the gap in r²SCAN with a U was up to 1.5 eV too narrow.", "r²SCAN+U+rVV10 can choose the wrong magnetic order, or give one to a crystal that really has none."], "values": {"electron_mass_mₑ": 2.5, "electron_masses_by_direction_mₑ": {"at 19° from the normal to the bc plane": 1.8, "at 19° from c": 2.8, "along b": 3.3}, "electron_density_of_states_mass_mₑ": 2.0, "effective_density_of_conduction_states_at_300_K_per_cm3": 6.9e+19, "distance_to_the_next_conduction_band_of_its_spin_eV": 0.12, "hole_mass_mₑ": 1.9, "hole_masses_by_direction_mₑ": {"at 16° from [10−1]": 0.88, "along b": 2.1, "at 19° from [101]": "over 50"}, "hole_density_of_states_mass_mₑ": 3.2, "effective_density_of_valence_states_at_300_K_per_cm3": 1.4e+20, "distance_to_the_next_valence_band_of_its_spin_eV": 0.19}, "structure": {"cell": {"a": 12.924, "b": 9.865, "c": 6.843, "beta": 99.04}, "sites": [["Mn", "2a", 0, 0, 0], ["Al", "4i", 0.1983, 0, 0.6706], ["I", "4i", 0.1944, 0, 0.2956], ["I", "8j", 0.0975, 0.2031, 0.7827], ["Br", "4i", 0.3708, 0, 0.8047]], "relaxed_in": "r²SCAN+U+rVV10 (U = 1.7 eV on Mn)", "starting_structure": "a calculated one from the Open Quantum Materials Database"}, "ground_state": {"method": "r²SCAN+U+rVV10", "program": "dft", "energy_above_hull_meV_per_atom": 16, "magnetic_order": "antiferromagnetic"}, "notes_on_the_results": {"notes": ["Holes: 0.88 mₑ at 16° from [10−1], 2.14 along b and 150 at 19° from [101], with a harmonic mean of 1.86. Their density-of-states mass, with all bands and valleys, is 3.16 mₑ. At the edge's own wavevector, the next band of its spin lies 0.36 eV lower. Among the states within 0.1 eV of the edge, that vertical distance falls to about 0.19 eV.", "The magnetic cell is twice as large as the crystal's primitive cell. That folds the bands, so the next band can be the same one, brought from another wavevector."]}, "run_times": {"this_property": ["r²SCAN+U+rVV10 single point with band energies, 6 runs (22 atoms, 48 k-points, spin-polarised): from 22 s (bands at 1 k-point) to 3.7 min (bands at 320 k-points) on 16 vCPUs (AMD EPYC), summing to 12 min.", "BoltzTraP2, band interpolation and Boltzmann transport (22 atoms, 20 bands, 396 irreducible k-points): 5 s on 4 vCPUs (AMD EPYC).", "Together these used 3.2 vCPU-hours."]}}